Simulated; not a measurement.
{"formula": "NaAg(BF4)2", "space_group": "R-3", "property": "orbital make-up of the electronic states", "method": {"name": "r²SCAN, with Löwdin's projections of the states", "program": "our DFT code", "known_error": "In our tests on 61 crystals, our DFT code and VASP agreed within 0.05 eV on a centre and 1 point on a share nine times in ten, but another choice of orbitals often changes a share by 10 to 60% of itself, and typically moves a centre by 0.1 eV, or by 0.3 for an early metal's d and 0.7 for a metal's p."}, "notes": ["Our DFT code projects the states on free atoms' orbitals, made orthogonal by Löwdin's method, and our own script averages over energy, so counts and shares are approximate.", "A shell's centre is the mean energy of the middle 80% of its filled states, over all its element's atoms, and its marks are the means around their 10% and 90% points. Its count includes its share of the bonds, so a formally empty shell has one too.", "What a shell has below the lowest energy that is counted, as in the 2s bands of N, O and F, is left out, so its count can be short.", "Energies are from the valence-band top, and states are counted down to −12 eV. A shell may have gaps between its marks, so its centre is a mean and needn't be a level. Weight in a distant band can pull a mark far out, and the centre too.", "The shares of the highest filled and the lowest empty state are means over any states that are degenerate with them. Those within 0.3 eV can differ, since a flatter band nearby can outweigh that state.", "The remaining notes are on the crystal's structure and ground state.", "r²SCAN puts Cu's and Ag's filled d levels too high, so such a compound's gap is typically 1 to 2 eV too narrow, and can close."], "caution": "Some of these results are doubtful; see the notes after them.", "structure": {"cell": {"a": 5.031, "c": 18.737}, "sites": [["Na", "3a", 0, 0, 0], ["Ag", "3b", 0, 0, 0.5], ["B", "6c", 0, 0, 0.264], ["F", "6c", 0, 0, 0.3385], ["F", "18f", 0.0358, 0.4655, 0.4276]], "relaxed_in": "r²SCAN", "starting_structure": "a calculated one from the Alexandria database"}, "values": {"filled_shells": {"Ag 4d": {"electrons_per_atom": 10.0, "centre_eV": -0.24, "lower_mark_eV": -0.8, "upper_mark_eV": 0.0}, "B 2p": {"electrons_per_atom": 0.8, "centre_eV": -6.17, "lower_mark_eV": -6.5, "upper_mark_eV": -5.4}, "F 2p": {"electrons_per_atom": 5.6, "centre_eV": -3.97, "lower_mark_eV": -6.8, "upper_mark_eV": -2.3}}, "shares_within_0.3_eV_of_the_valence_band_top_percent": {"Ag 4d": 91, "F 2p": 9}, "shares_within_0.3_eV_of_the_conduction_band_bottom_percent": {"F 2p": 3, "B 2p": 1, "the rest": 96}, "shares_of_the_highest_filled_state_percent": {"Ag 4d": 91, "F 2p": 9}, "shares_of_the_lowest_empty_state_percent": {"F 2p": 2, "the rest": 98}}, "ground_state": {"method": "r²SCAN", "program": "our DFT code", "energy_above_hull_meV_per_atom": 22, "magnetic_order": "none"}, "notes_on_the_results": {"notes": ["The rest of the states lies in shells that aren't named, such as most elements' outer s, or in no orbital, as between the atoms. At the conduction-band bottom it is so large that the named shells are a poor description. Most metals' empty p shells aren't projected on, so their neighbours' counts and shares take in part of that weight."]}, "run_times": {"this_property": ["Our DFT code, r²SCAN single point with density of states (12 atoms, 6×6×6 k-mesh, 13×13×13 k-mesh for the density of states): 8 s on 16 vCPUs (AMD EPYC)."]}}